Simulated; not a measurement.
{"fragment": "SiHCl3", "formula": "SiHCl3", "covered_by": "Rh*, 32 in the cell, or 20.2 a nm²", "face": "MnP-type RhSi(011)", "about": "Part of a network of reactions for the thermal atomic layer deposition of RhSi on itself. The slab was cut from the crystal at rev-vdW-DF2's lattice (a = 5.570, b = 3.107, c = 6.393 Å), and is 7.0 Å thick, with its lowest 50% of atoms held and Si outermost. In rev-vdW-DF2 it had the lowest surface energy of 38 endings of 9 low-index faces that aren't polar, each in its smallest cell, at chemical potentials midway between those of the film's equilibria with its two neighbouring solids. In rev-vdW-DF2's tests of this slab with Cl, CO and an adatom, a finer k-mesh than the energies' moved an energy of adsorption by up to 0.02 eV (1.2%), and more held layers by 0.05 eV (3.8%), where the percentages are of those energies' mean size. The film is taken to be this form of the crystal, though it may grow in another, or be amorphous.", "method": "Plane-wave PAW DFT in our DFT code. rev-vdW-DF2 made the structures and vibrations, from starts that learned potentials proposed, and r²SCAN+rVV10, optB88-vdW and RPBE are single points on those structures. optB88-vdW is close kin to rev-vdW-DF2, so their agreement shows little. RPBE has no dispersion, so it binds large fragments too weakly, to the slab and to each other. A star marks what is adsorbed. Energies are electronic, with no zero-point energy unless they say so. PET-MAD ran with D3 dispersion. The slab is Rh48Si48, with its lowest 48 atoms held, in a cell of 1.58 nm² by 27.5 Å, with a dipole correction. Its k-mesh is 2×2 shifted for structures and 2×2 shifted for energies, which are extrapolated from a Gaussian smearing of 0.2 eV. Each energy had a search for lower electronic states. rev-vdW-DF2's also tested for a magnet, and the other methods have spin only where it found one. In a bond or a structure the slab's atoms are marked (s) and the layer's (l), and z is from the slab's highest atom under the layer alone. Atoms count as bonded within 1.22 times the sum of their covalent radii plus 0.1 Å, and hollows of different stacking aren't told apart. Wavenumbers are with the slab held still, so by the reduced mass the stretch of a bond to one of its atoms is too low, by up to about half where that atom is much the lighter. The layer is held still too, so the stretch of a heavy atom's bond to one of its light atoms can be several times too low. The layer serves as the surface. Its atoms stay near their places in the lowest arrangement found in which all touch the slab, and none of the slab's moves by over about 1.8 Å. Each energy is taken against that layer alone. Whatever the equation names is added to the whole layer. Whether such a layer would form, or last at a process's temperature, isn't tested here.", "the_layer_alone_in_rev-vdW-DF2": {"copies_by_their_bonds": {"Rh to 4 Rh and 2 Si": 8, "Rh to 1 Rh and 2 Si": 8, "Rh to 1 Si": 8, "Rh to 1 Rh and 1 Si": 8}, "contacts_of_bonding_length_between_copies": {"Rh–Rh": 96}, "it_rebuilds_the_face": "It moves atoms of the slab by up to about 0.8 Å."}, "known_errors": ["Against 9 binding energies of H, O and small molecules on Ru, Rh and Ir, derived from measurements, the mean absolute error was 0.33 eV (29% of the mean size) in rev-vdW-DF2, 0.49 (43%) in r²SCAN+rVV10, 0.33 (29%) in optB88-vdW and 0.29 (25%) in RPBE. In rev-vdW-DF2, all of them were too strong. RPBE's error is mostly that of NH₃ and two alkanes, which it binds too weakly or not at all. In rev-vdW-DF2, 7 differences between them of over 0.2 eV (0.61 on average) were 25% off, and 100% had the right sign. So rev-vdW-DF2 missed our pass mark (0.2 eV and 25%, with differences under 50% off and 85% right in sign). Trends between faces are barely tested. No measured case had a halogen, a precursor or a large ligand, or was on Mo or a compound.", "That check is of clean faces. Among spectators only two values were checked, water's binding among O on Ru and CO's barrier to burning among O on Rh (with 0.44 of a layer, against the measured 0.5), and the mean absolute error was 0.18 eV (20% of the mean size) in rev-vdW-DF2, 0.33 (37%) in r²SCAN+rVV10, 0.18 (21%) in optB88-vdW and 0.27 (30%) in RPBE. These are too few for a pass.", "A lower arrangement may exist. A fragment that is no step's reactant has seldom had such a start.", "Of 161 random states and tops on covered faces, a search twice as long from another seed found one lower by over 0.1 eV for 29 (18%), by 1.12 eV at most, and only a higher one for 25. It found one for 1 of the 2 that had none.", "In 14 random cases with no spin in the narrower cells, VASP's r²SCAN+rVV10 gave the saddles' heights over their two ends within 0.008 eV of this program's on average (1.0% of their mean size), and 0.04 eV at worst."], "search": "The learned potential PET-MAD relaxed 112 starts, and then 64 changes to the lowest. The starts brought the free molecule down onto the layer, so a lower form may lie behind a barrier. Another learned potential relaxed the lowest again, with more starts. DFT relaxed 5 of the proposed structures.", "reaction": "SiHCl3(g) → SiHCl3*", "its_energy_eV": {"covered": {"rev-vdW-DF2": -0.82, "r²SCAN+rVV10": -1.08, "optB88-vdW": -0.88, "RPBE": 0.25, "range": "1.33 eV, 176% of their mean size (0.26 eV without RPBE)", "signs": "differ, but only by RPBE's"}, "clean": {"rev-vdW-DF2": -0.49, "r²SCAN+rVV10": -0.55, "optB88-vdW": -0.58, "RPBE": 0.23}}, "rise_from_the_clean_face_eV": {"rev-vdW-DF2": -0.33, "r²SCAN+rVV10": -0.53, "optB88-vdW": -0.3, "RPBE": 0.02, "range": "0.55 eV, 186% of their mean size (0.23 eV without RPBE)", "signs": "too near zero to tell"}, "in_rev-vdW-DF2": {"bonded": "Cl to 1 Rh (×2)", "bonded_on_the_clean_face": "H to 1 Rh", "bonds_to_the_slab_Å": {"Cl1–Rh(l)": [2.46], "Cl5–Rh(l)": [2.47]}, "own_bonds_Å": {"Cl1–Si2": 2.08, "Si2–H3": 1.48, "Si2–Cl4": 2.03, "Si2–Cl5": 2.08}, "bader_charge_e": 0.04, "bader_charges_e": {"Cl1": -0.69, "Si2": 2.76, "H3": -0.6, "Cl4": -0.74, "Cl5": -0.69}, "work_function_eV": {"the_layer_alone": 5.11, "with_it": 4.42}, "wavenumbers_cm-1": "25 33 39 46 118 126 154 167 224 422 502 565 716 740 2227", "structure_Å": "Cl1 0.00 0.00 4.79; Si2 0.12 1.96 5.49; H3 0.27 1.87 6.95; Cl4 -1.53 3.03 4.97; Cl5 1.84 2.86 4.74; Rh(l) 0.64 -0.32 2.44; Rh(l) 1.23 3.54 2.44"}, "doubts": ["Some of these results are doubtful; see the notes after them."], "notes_on_the_results": {"doubts": ["In rev-vdW-DF2 1 of 5 starts of SiHCl3* didn't stay as they were. The lowest of those became SiCl3* + H*, 1.75 eV below the given state, which may be short-lived.", "On PET-MAD 77 of 112 starts of SiHCl3* broke up, so it may split as it lands. Its state is only the lowest that stayed whole."]}, "run_times": ["a search for a fragment's layers with the learned potential PET-MAD (132 atoms): 3,037 s on 16 vCPUs (AMD EPYC).", "anneals by molecular dynamics, and relaxations with a learned potential, and not DFT (128 atoms): 124 s on one shared H100.", "relaxations with a learned potential, and not DFT, 2 runs (128 to 133 atoms): 2 to 33 s each on one shared H100.", "rev-vdW-DF2 relaxation of a slab in our DFT code, 9 runs (128 to 133 atoms): 249 to 1,182 s each on 16 vCPUs (AMD EPYC, Intel Xeon).", "rev-vdW-DF2 single point on a slab in our DFT code, with a search for lower electronic states, 5 runs (128 to 133 atoms): 83 to 2,054 s each on 16 vCPUs (AMD EPYC, Intel Xeon).", "a search for a fragment's poses with the learned potential PET-MAD (133 atoms): 1,121 s on 16 vCPUs (AMD EPYC).", "r²SCAN+rVV10 single point on a slab in our DFT code, with a search for lower electronic states, 2 runs (128 to 133 atoms): 228 to 372 s each on 16 vCPUs (AMD EPYC, Intel Xeon).", "optB88-vdW single point on a slab in our DFT code, with a search for lower electronic states, 2 runs (128 to 133 atoms): 60 to 103 s each on 16 vCPUs (AMD EPYC, Intel Xeon).", "RPBE single point on a slab in our DFT code, with a search for lower electronic states, 2 runs (128 to 133 atoms): 65 to 68 s each on 16 vCPUs (Intel Xeon).", "rev-vdW-DF2 force constants of an adsorbate by finite differences in our DFT code (133 atoms): 1,237 s on 16 vCPUs (Intel Xeon)."]}